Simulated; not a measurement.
{"formula": "Cd2PbSiAs4", "space_group": "I-4", "property": "spin–orbit splittings at the band edges", "method": {"name": "r²SCAN with spin–orbit coupling", "program": "dft", "known_error": "In our tests on 11 semiconductors with no atom heavier than tellurium, r²SCAN's split-off energies were typically 5% under the measured ones (in Carrier and Wei, arXiv:cond-mat/0403409), while its gaps are usually too narrow, and its spin splittings have had only one test against measurement (Sakano et al., arXiv:1205.3005)."}, "notes": ["The bands, and so the gap, were made self-consistent with spin–orbit coupling, with no atom moved.", "The remaining notes are on the crystal's structure and ground state.", "Without spin–orbit coupling, the gap in r²SCAN+rVV10 of a compound of Pb, Bi or Po can be far wider than the real one, as it is in PbTe and Bi₂Te₃.", "With spin–orbit coupling a gap in r²SCAN+rVV10 is usually too narrow, so it needn't be nearer the real one than the gap without."], "values": {"r²SCAN_gap_without_the_coupling_eV": 0.12, "r²SCAN_gap_with_the_coupling_eV": 0.0}, "structure": {"cell": {"a": 6.029, "c": 11.663}, "sites": [["Cd", "2a", 0, 0, 0], ["Cd", "2c", 0, 0.5, 0.25], ["Pb", "2b", 0, 0, 0.5], ["Si", "2d", 0, 0.5, 0.75], ["As", "8g", 0.2231, 0.2655, 0.8636]], "relaxed_in": "r²SCAN+rVV10", "starting_structure": "a calculated one from the Open Quantum Materials Database"}, "ground_state": {"method": "r²SCAN+rVV10", "program": "dft", "energy_above_hull_meV_per_atom": 56, "magnetic_order": "none"}, "notes_on_the_results": {"notes": ["With the coupling any gap is under 0.05 eV in this functional, so there are no band edges to tell of.", "HSE06 with the coupling keeps a gap, of 0.30 eV."]}, "run_times": {"this_property": ["r²SCAN single point, 2 runs (8 atoms): 9 s (4×4×4 k-mesh) and 13 s (200 k-points) on 4 vCPUs (Intel Xeon).", "r²SCAN single point with band energies, 3 runs (8 atoms, 5×5×5 k-mesh): from 14 s (bands at 3 k-points) to 27 s (bands at 97 k-points) on 4 vCPUs (Intel Xeon), summing to 56 s.", "r²SCAN+SOC single point with band energies (8 atoms, 75 k-points, with a search for the band edges over many further k-points): 23 s on 16 vCPUs (Intel Xeon).", "Together these used 11 vCPU-minutes."]}}